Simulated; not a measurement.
{"formula": "TbZn3", "space_group": "Pnma", "property": "surface energy and work function", "of": {"face": "(1 0 0)", "termination": "TbZn, with Zn at 0.90 Å beneath it as cut"}, "method": {"name": "r²SCAN on a slab", "program": "our DFT code", "known_error": "In our r²SCAN tests, work functions were 0.2 eV too low on average and up to 0.7 (37 faces of 16 crystals), and five elements' mean surface energies within 21% of measurement; compounds' are untested."}, "notes": ["The surface stress is rough: in our test on one face of a metal, it went from 0.8 to 1.9 N/m with the mesh and the thickness.", "The cut breaks 27.6 Tb–Zn (2.98 to 3.19 Å) and 18.4 Zn–Zn (2.55 to 2.77 Å) bonds per nm², for the two new faces together.", "The slab is bare and stoichiometric. A learned potential (PET-OMat) chose its cut and starting positions, from which r²SCAN relaxed it. A reconstruction may have been missed, and no other thickness was tried.", "The remaining notes are on the crystal's structure and ground state.", "Tb is calculated as trivalent, with its 4f electrons held in the core, so their moment and levels are left out. Its PAW file is pslibrary's, regenerated with an added f projector that was set by agreement with VASP."], "values": {"surface_energy_J_per_m2": 1.45, "work_function_eV": 3.46, "tensile_surface_stress_averaged_over_directions_N_per_m": 1.7, "outer_atoms_move_out_from_slab_middle_A": {"Zn": -0.12, "Tb": -0.18}}, "structure": {"cell": {"a": 6.642, "b": 4.354, "c": 9.982}, "sites": [["Tb", "4c", 0.2192, 0.25, 0.1594], ["Zn", "4c", 0.0852, 0.25, 0.8531], ["Zn", "4c", 0.2777, 0.25, 0.4549], ["Zn", "4c", 0.4637, 0.25, 0.8942]], "relaxed_in": "r²SCAN", "starting_structure": "a calculated one from the Materials Project", "slab": {"atoms": 32, "thickness_A": 13.3, "surface_cell": {"a": 4.35, "b": 9.98, "gamma": 90.0}}}, "ground_state": {"method": "r²SCAN", "program": "our DFT code", "energy_above_hull_meV_per_atom": 0, "magnetic_order_without_4f_moments": "none"}, "notes_on_the_results": {"notes": ["Another cut of this face gives 1.32 J/m², as the mean of its two sides.", "Another cut of this face gives 1.35 J/m², as the mean of its two sides."]}, "run_times": {"this_property": ["The learned potential PET-OMat, first guess at the structure, which DFT may not use (16 atoms): 9 s on 4 vCPUs (AMD EPYC).", "The learned potential PET-OMat, screening and relaxations of candidate slabs, 3 runs (at most 112 atoms): from 64 s (1 face) to 3.5 min (14 faces) on 16 vCPUs, summing to 5.8 min.", "Our DFT code, r²SCAN relaxation in a fixed cell, 6 runs (cell with vacuum): from 36 s (32 atoms, 36 k-points, 5 steps) to 7.0 min (64 atoms, 20 k-points, 5 steps) on 16 vCPUs, summing to 11 min.", "Our DFT code, r²SCAN single point, 10 runs: from 17 s (16 atoms, 819 k-points) to 2.6 min (64 atoms, 42 k-points, cell with vacuum) on 16 vCPUs, summing to 8.3 min.", "Together these used 6.7 vCPU-hours.", "These runs were for 6 cuts of its faces together."]}}